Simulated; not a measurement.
{"formula": "WOF4", "space_group": "P-1", "property": "relaxed structure and ground state", "method": {"name": "rev-vdW-DF2", "program": "VASP 6.6.1", "in_general": "The crystal is relaxed with density functional theory in VASP, a plane-wave PAW code, using rev-vdW-DF2, a nonlocal van der Waals functional, with spin. DFT starts from a learned potential's guess (PET-MAD or PET-OMat) where that lies near the starting structure, and from the starting structure too where the guess goes far. A few collinear magnetic orders are tried wherever a moment survives, and the relaxation keeps the starting symmetry unless such an order lowers it. All this is at 0 K, for perfectly ordered crystals, without zero-point energy, spin–orbit coupling or a Hubbard U. VASP gives the energies, forces and stresses, and our own optimiser moves the atoms and the cell, with the stress corrected for the finite cutoff.", "caveats": ["The real crystal has rings of four W joined through F, with O and F mixed on outer sites. This is an ordered model of it, in P-1."]}, "values": {"volume_Å3_per_atom": 14.86, "density_g_per_cm3": 5.14, "formation_energy_eV_per_atom": -2.656, "band_gap_eV": 4.38, "least_direct_gap_eV": 4.38, "magnetic_order": "none"}, "structure": {"cell": {"a": 5.119, "b": 8.693, "c": 8.722, "alpha": 112.39, "beta": 93.45, "gamma": 93.61}, "sites": [["W", "2i", 0.021, 0.1949, 0.2777], ["W", "2i", 0.2693, 0.7224, 0.246], ["O", "2i", 0.136, 0.1685, 0.0928], ["O", "2i", 0.3772, 0.5349, 0.2184], ["F", "2i", 0.0799, 0.3401, 0.8422], ["F", "2i", 0.1133, 0.6, 0.6687], ["F", "2i", 0.1316, 0.7757, 0.4611], ["F", "2i", 0.1129, 0.9884, 0.2948], ["F", "2i", 0.3167, 0.2972, 0.4249], ["F", "2i", 0.3178, 0.9104, 0.7875], ["F", "2i", 0.3527, 0.7452, 0.0521], ["F", "2i", 0.4408, 0.1322, 0.6366]], "relaxed_in": "rev-vdW-DF2", "starting_structure": "a guess, made by exchanging O and F in an entry of the Crystallography Open Database", "before_relaxation": {"space_group": "P-1", "cell": {"a": 5.15, "b": 8.676, "c": 8.676, "alpha": 112.42, "beta": 93, "gamma": 93}, "sites": [["W", "2i", 0, 0.2059, 0.2941], ["W", "2i", 0.2649, 0.7368, 0.2368], ["O", "2i", 0.1081, 0.1684, 0.1078], ["O", "2i", 0.3448, 0.5554, 0.228], ["F", "2i", 0.0782, 0.3331, 0.8331], ["F", "2i", 0.1081, 0.6078, 0.6684], ["F", "2i", 0.1285, 0.7816, 0.4734], ["F", "2i", 0.1285, 0.9734, 0.2816], ["F", "2i", 0.3103, 0.2844, 0.4224], ["F", "2i", 0.3103, 0.9224, 0.7844], ["F", "2i", 0.3448, 0.728, 0.0554], ["F", "2i", 0.4419, 0.1355, 0.6355]]}}, "notes_on_the_results": {"notes": ["Relaxed WOF₄: space group P-1, 24 atoms in the primitive cell, 14.86 Å³ per atom, 5.14 g/cm³", "Neighbours: W1 and W2 have 1 O at 1.69 Å and 5 F (4 at 1.85 to 1.94 and 1 at 2.38 to 2.39 Å) [WOF₅ octahedron, uneven bonds, angles 78 to 102°]. O1 and O2 have 1 W at 1.69 Å. F1, F2, F5, F6, F7 and F8 have 1 W at 1.85 to 1.86 Å. F3 and F4 have 2 W (1 at 1.94 and 1 at 2.38 to 2.39 Å) (165 to 172° apart).", "The strongest bonds, judged by their lengths, form separate W₄O₄F₁₆ groups, and the shortest contact between those is F–F at 2.74 Å.", "DFT ends in this structure both from the starting structure and from a learned potential's guess.", "Formation energy: −2.656 eV per atom, from bcc W (space group Im-3m), O₂ molecules and F₂ molecules.", "Magnetism: no moments survive from a start with parallel spins.", "Band gap (rev-vdW-DF2): 4.38 eV, direct, at the zone-boundary point k = (0.5, −0.5, 0.5). The conduction bands are as low at a point near k = (0.37, −0.47, 0.26), to within 0.01 eV. Here k is in the reciprocal axes of the conventional cell."]}, "run_times": {"this_calculation": ["The learned potential PET-MAD, first guess at the structure, which DFT may not use (24 atoms): 15 s on 4 vCPUs (AMD EPYC).", "VASP, rev-vdW-DF2 single point, 2 runs (24 atoms, 16 k-points, spin-polarised, light settings): 89 s to 1.7 min each on 32 vCPUs (AMD EPYC).", "The learned potential PET-OMat, finite-difference Hessian to precondition DFT's relaxation, 3 runs (24 atoms): 12 to 14 s each on 4 vCPUs (AMD EPYC), summing to 39 s.", "VASP, rev-vdW-DF2 relaxation, 3 runs (24 atoms): from 9.5 min (54 k-points, 3 steps) to 18 min (16 k-points, 10 steps) on 32 vCPUs, summing to 40 min.", "VASP, rev-vdW-DF2 single point with band energies (24 atoms, 36 k-points, bands at 152 k-points): 7.0 min on 32 vCPUs (Intel Xeon).", "Together these used 27 vCPU-hours."]}}